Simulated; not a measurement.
{"formula": "GaCrO3", "space_group": "C2/c", "property": "phonon spectrum", "method": {"name": "harmonic phonons by finite displacements in r²SCAN+U", "program": "The DFT code for the forces and phonopy 4.13 for the interpolation, with our own scripts for the force constants and sums", "known_error": "In our tests of r²SCAN on magnetic insulators, mostly with a U, the highest optical frequency at Γ, without any longitudinal shift, was typically 1% from the measured one and at worst 35% (17 crystals), and the entropy, which lacks the spins' part, up to 22% too low (4)."}, "notes": ["The force constants are from frozen waves at 6 distinct wavevectors, on a superlattice that is at least 10 Å across.", "The LO–TO splitting is from Born charges and ε∞ found by perturbation theory with PBEsol+U, on the crystal as relaxed in PBEsol+U, with a U of 2.8 eV on Cr, so the longitudinal modes and the highest frequency are less sure than the rest.", "The optical frequencies at Γ are without the shift of the longitudinal modes.", "The sums over the modes are given whether or not the crystal survives to each temperature, and leave out anharmonicity, thermal expansion and the spins' part.", "An instability between the calculated wavevectors could be missed, as could a weak one to a uniform strain.", "The Debye temperature is that of a Debye spectrum with the same mean frequency, and can lie far from the usual one, which rests on the sound waves.", "The dispersion's lines are in the reciprocal axes of the conventional cell, and run from Γ up to the wave that doubles the primitive cell. A point with * is interpolated, which is least sure for the lowest branches, and can make a real mode imaginary. At ζ = 0 the longitudinal modes have their shift for that direction.", "Wavevectors q are in the reciprocal axes of the conventional cell.", "The remaining notes are on the crystal's structure and ground state.", "In our tests on oxides, the gap in r²SCAN with a U missed measured ones by 0.5 eV on average, and was about as often too wide as too narrow.", "r²SCAN+U can choose the wrong magnetic order, or give one to a crystal that really has none."], "values": {"has_imaginary_modes": false, "highest_frequency_cm-1": 788, "optical_frequencies_at_gamma_cm-1": [115, 135, 165, 172, 178, 185, 190, 194, 195, 219, 219, 244, 246, 265, 267, 287, 290, 293, 310, 313, 321, 340, 347, 368, 382, 385, 414, 420, 427, 437, 445, 448, 459, 468, 480, 483, 489, 508, 522, 554, 562, 571, 598, 615, 617, 627, 638, 655, 661, 666, 670, 689, 705, 726, 729, 735, 758], "highest_longitudinal_frequency_at_gamma_cm-1": 784, "frequencies_at_zone_boundary_cm-1": {"q = (1/2, 1/2, 0)": [82, 90, 107, 111, 132, 166, 170, 180, 186, 192, 197, 215, 218, 226, 233, 248, 259, 260, 267, 277, 301, 304, 313, 335, 341, 343, 362, 383, 384, 406, 424, 428, 436, 442, 451, 459, 470, 478, 479, 513, 513, 524, 557, 560, 602, 603, 612, 618, 643, 652, 661, 664, 675, 681, 690, 716, 723, 740, 755, 784], "q = (1, 0, 0)": [86, 88, 132, 133, 147, 148, 175, 183, 196, 197, 198, 203, 225, 230, 230, 232, 251, 260, 279, 285, 290, 321, 325, 331, 343, 349, 356, 374, 384, 394, 407, 423, 436, 442, 451, 459, 462, 475, 477, 511, 514, 518, 562, 579, 582, 602, 615, 622, 624, 660, 660, 675, 682, 682, 704, 711, 722, 744, 750, 787], "q = (0, 0, 1/2)": [117, 117, 131, 131, 142, 142, 172, 172, 186, 186, 199, 199, 220, 220, 229, 229, 240, 240, 261, 261, 283, 283, 332, 332, 350, 350, 378, 378, 398, 398, 423, 423, 443, 443, 453, 453, 465, 465, 490, 490, 544, 544, 576, 576, 593, 593, 618, 618, 642, 642, 647, 647, 685, 685, 707, 707, 738, 738, 752, 752], "q = (1, 0, 1/2)": [119, 119, 136, 136, 162, 162, 179, 179, 189, 189, 198, 198, 215, 215, 231, 231, 251, 251, 290, 290, 299, 299, 325, 325, 341, 341, 360, 360, 379, 379, 413, 413, 439, 439, 453, 453, 465, 465, 490, 490, 543, 543, 569, 569, 604, 604, 614, 614, 639, 639, 649, 649, 697, 697, 710, 710, 738, 738, 756, 756], "q = (1/2, 1/2, 1/2)": [122, 123, 135, 148, 150, 159, 160, 170, 186, 190, 194, 212, 216, 223, 233, 233, 244, 249, 268, 274, 277, 298, 314, 325, 343, 349, 364, 378, 379, 404, 406, 430, 442, 442, 452, 453, 467, 467, 488, 500, 539, 547, 552, 577, 600, 604, 618, 624, 636, 642, 644, 648, 687, 699, 703, 708, 737, 740, 750, 758]}, "dispersion_cm-1": {"(ζ, 0, 0)": {"ζ = 0": [0, 0, 0, 115, 135, 168, 172, 178, 185, 189, 194, 195, 219, 236, 244, 265, 267, 270, 287, 290, 293, 310, 313, 326, 339, 347, 368, 382, 385, 414, 420, 427, 437, 445, 448, 459, 468, 480, 483, 489, 508, 522, 554, 562, 598, 613, 615, 617, 627, 655, 658, 666, 670, 689, 705, 705, 726, 735, 758, 760], "ζ = 1/2*": [57, 61, 123, 131, 133, 156, 163, 171, 183, 194, 194, 206, 209, 237, 247, 254, 266, 269, 281, 285, 302, 314, 317, 321, 339, 344, 364, 378, 392, 396, 420, 427, 432, 437, 450, 459, 472, 474, 481, 505, 509, 518, 560, 561, 599, 602, 616, 621, 624, 656, 663, 668, 677, 684, 705, 710, 726, 739, 751, 777], "ζ = 1": [86, 88, 132, 133, 147, 148, 175, 183, 196, 197, 198, 203, 225, 230, 230, 232, 251, 260, 279, 285, 290, 321, 325, 331, 343, 349, 356, 374, 384, 394, 407, 423, 436, 442, 451, 459, 462, 475, 477, 511, 514, 518, 562, 579, 582, 602, 615, 622, 624, 660, 660, 675, 682, 682, 704, 711, 722, 744, 750, 787]}, "(0, ζ, 0)": {"ζ = 0": [0, 0, 0, 115, 135, 165, 172, 178, 185, 190, 194, 195, 219, 219, 246, 248, 265, 267, 287, 292, 293, 310, 313, 321, 340, 347, 368, 383, 385, 414, 420, 427, 437, 445, 448, 459, 468, 483, 486, 508, 522, 552, 554, 571, 584, 598, 615, 627, 638, 644, 655, 661, 666, 672, 689, 716, 726, 729, 758, 784], "ζ = 1/2*": [70, 83, 113, 125, 136, 148, 158, 178, 182, 194, 203, 215, 216, 229, 236, 249, 256, 260, 264, 281, 296, 311, 319, 327, 336, 349, 370, 371, 384, 418, 418, 423, 436, 441, 451, 459, 472, 473, 482, 511, 517, 538, 558, 574, 583, 609, 611, 617, 643, 651, 659, 665, 673, 678, 688, 717, 722, 742, 751, 788], "ζ = 1": [86, 88, 132, 133, 147, 148, 175, 183, 196, 197, 198, 203, 225, 230, 230, 232, 251, 260, 279, 285, 290, 321, 325, 331, 343, 349, 356, 374, 384, 394, 407, 423, 436, 442, 451, 459, 462, 475, 477, 511, 514, 518, 562, 579, 582, 602, 615, 622, 624, 660, 660, 675, 682, 682, 704, 711, 722, 744, 750, 787]}, "(0, 0, ζ)": {"ζ = 0": [0, 0, 0, 115, 135, 165, 172, 178, 185, 189, 194, 197, 219, 223, 244, 246, 265, 267, 287, 290, 293, 310, 313, 322, 339, 347, 368, 382, 385, 414, 421, 427, 437, 445, 448, 468, 469, 480, 483, 489, 522, 554, 560, 562, 588, 598, 615, 617, 627, 655, 661, 666, 670, 689, 705, 708, 726, 735, 755, 758], "ζ = 1/4*": [65, 70, 122, 125, 136, 166, 169, 176, 180, 186, 194, 200, 201, 226, 235, 236, 249, 259, 270, 274, 294, 307, 312, 322, 354, 361, 366, 390, 390, 406, 416, 421, 440, 444, 452, 458, 464, 476, 481, 495, 529, 554, 567, 572, 587, 599, 612, 624, 629, 653, 655, 657, 669, 695, 702, 710, 725, 744, 749, 757], "ζ = 1/2": [117, 117, 131, 131, 142, 142, 172, 172, 186, 186, 199, 199, 220, 220, 229, 229, 240, 240, 261, 261, 283, 283, 332, 332, 350, 350, 378, 378, 398, 398, 423, 423, 443, 443, 453, 453, 465, 465, 490, 490, 544, 544, 576, 576, 593, 593, 618, 618, 642, 642, 647, 647, 685, 685, 707, 707, 738, 738, 752, 752]}}, "density_of_states": {"bin_width_cm-1": 40, "percent_of_modes": [0, 1, 3, 6, 8, 8, 7, 5, 6, 5, 6, 8, 3, 4, 4, 7, 6, 6, 6, 1]}, "mean_frequency_cm-1": 414, "mean_frequency_by_element_cm-1": {"Ga": 253, "Cr": 323, "O": 498}, "debye_temperature_of_the_mean_frequency_K": 794, "widest_gap_cm-1": 0, "zero_point_energy_meV_per_atom": 77.0, "vibrational_free_energy_meV_per_atom": {"50 K": 77, "100 K": 76, "200 K": 70, "298 K": 57, "600 K": -15, "1000 K": -165}, "vibrational_entropy_J_per_K_mol_atoms": {"50 K": 0.5, "100 K": 2.8, "200 K": 9.2, "298 K": 15.4, "600 K": 29.8, "1000 K": 41.8}, "isochoric_heat_capacity_J_per_K_mol_atoms": {"50 K": 1.5, "100 K": 5.7, "200 K": 13.2, "298 K": 17.7, "600 K": 22.7, "1000 K": 24.1}, "isochoric_specific_heat_at_298_K_J_per_g_K": 0.523, "mean_on_site_force_constant_N_per_m": {"Ga": 361, "Cr": 373, "O": 265}, "rms_displacement_along_one_axis_at_298_K_Å": {"Ga": 0.062, "Cr": 0.056, "O": 0.071}, "rms_displacement_along_one_axis_at_0_K_Å": {"Ga": 0.036, "Cr": 0.035, "O": 0.052}, "rms_displacement_by_axis_at_298_K_Å": {"Ga": {"a": 0.062, "b": 0.064, "c": 0.061}, "Cr": {"a": 0.059, "b": 0.055, "c": 0.053}, "O": {"a": 0.075, "b": 0.071, "c": 0.067}}}, "structure": {"cell": {"a": 9.476, "b": 8.717, "c": 5.172, "beta": 99.17}, "sites": [["Ga", "8f", 0.1884, 0.0956, 0.3023], ["Cr", "4e", 0, 0.4114, 0.25], ["Cr", "4e", 0, 0.765, 0.25], ["O", "8f", 0.1108, 0.4103, 0.6178], ["O", "8f", 0.1105, 0.2561, 0.1052], ["O", "8f", 0.1315, 0.0841, 0.6268]], "relaxed_in": "r²SCAN+U (U = 1 eV on Cr)", "starting_structure": "a calculated one from the Alexandria database"}, "ground_state": {"method": "r²SCAN+U", "program": "dft", "energy_above_hull_meV_per_atom": 1, "magnetic_order": "antiferromagnetic"}, "notes_on_the_results": {"notes": ["The zone's boundary is listed only where a wave doubles the cell. The softest mode there has 48% of its kinetic energy on Ga, 31% on Cr and 22% on O.", "The spectrum has no gap wider than 6 cm⁻¹.", "The forces are those of its calculated antiferromagnetic order at 0 K."]}, "run_times": {"this_property": ["r²SCAN+U single point, 48 runs (spin-polarised): from 14 s (20 atoms, 96 k-points) to 89 s (40 atoms, 48 k-points) on 16 vCPUs, summing to 33 min.", "r²SCAN+U single point, 79 runs (spin-polarised): from 42 s (20 atoms, 96 k-points) to 9.6 min (40 atoms, 48 k-points) on 4 vCPUs, summing to 3.9 h.", "r²SCAN+U single point, 12 runs (40 atoms, 48 k-points, spin-polarised): 4 s each on one H100 GPU, summing to 49 s.", "PBEsol+U single point (20 atoms, 48 k-points, spin-polarised): 15 s on 4 vCPUs (AMD EPYC 9R45).", "PBEsol+U single point (20 atoms, 196 k-points, spin-polarised): 14 s on 16 vCPUs (AMD EPYC 9R45).", "PBEsol+U relaxation (20 atoms, 48 k-points, spin-polarised, 5 steps): 39 s on 4 vCPUs (AMD EPYC).", "PBEsol+U single point with band energies, 2 runs (20 atoms, 196 k-points, spin-polarised): 66 s (bands at 79 k-points) and 1.8 min (bands at 34 k-points) on 4 vCPUs (Intel Xeon 6975P-C).", "PBEsol+U single point with band energies (20 atoms, 196 k-points, bands at 38 k-points, spin-polarised): 25 s on 16 vCPUs (AMD EPYC).", "PBEsol+U DFPT permittivity and Born charges with their ground state (20 atoms, 75 k-points, further k-points of its own for the field's response, spin-polarised): 6 s on one H100 GPU.", "phonopy, phonon spectrum and thermal properties from given force constants (20 atoms): 16 s on 4 vCPUs (Intel Xeon).", "phonopy, phonon density of states from given force constants (20 atoms): 3 s on 4 vCPUs (AMD EPYC).", "phonopy, phonon dispersion from given force constants (20 atoms): 2 s on 4 vCPUs (Intel Xeon).", "Together these used 25 vCPU-hours and 55 s of an H100."]}}